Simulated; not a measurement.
{"formula": "Mg6NiCrO8", "space_group": "P4/mmm", "property": "magnetic ground state among collinear orders", "method": {"name": "r²SCAN+U (U = 2.4 eV on Ni and 1 eV on Cr)", "program": "dft", "known_error": "On oxides and halides with a U in our tests, it told rightly whether a magnet has a net moment or is an antiferromagnet in 158 of 184, missed measured ordered moments by 0.3 μB on average, and gave an order to 10 of 11 that really have none. Its competing phases and elements may have used any of our builds. Put on one zero, their energies agreed within 0.13 meV per atom in nine of ten, but about one magnetic run in fifty ended in another state."}, "notes": ["The moments are spins alone, and a site's is that within a sphere whose radius is about 0.4 of its atom's shortest bond.", "A label such as O1 counts that element's sites, in the structure's order.", "Moments that are too large can reverse the polarisation's sign, as they do in iron."], "caution": "Some of these results are doubtful; see the notes after them.", "values": {"magnetic_order": "ferromagnetic", "kind_of_order_is_decided_in_this_method": false, "net_moment_μB_per_formula_unit": 5.39, "magnetisation_T": 0.42, "site_moments_μB": {"Ni": 1.49, "Cr": 3.0, "O1": 0.09, "O3": 0.03}, "spin_polarisation_at_fermi_level_percent": -27, "list_of_orders": [{"order": "spins opposed in none of the Cr–Ni pairs at 3.00 Å, none of the Ni–Ni pairs at 4.25 Å, none of the Cr–Cr pairs at 4.25 Å and all of the Ni–Ni pairs at 8.35 Å", "energy_meV_per_magnetic_atom": 0.0}, {"order": "parallel spins", "energy_meV_per_magnetic_atom": 0}, {"order": "Cr opposed to Ni (spins opposed in all of the Cr–Ni pairs at 3.00 Å, none of the Ni–Ni pairs at 4.25 Å, none of the Cr–Cr pairs at 4.25 Å and none of the Ni–Ni pairs at 8.35 Å)", "energy_meV_per_magnetic_atom": 8.2}, {"order": "spins opposed in half of the Cr–Ni pairs at 3.00 Å, all of the Ni–Ni pairs at 4.25 Å, all of the Cr–Cr pairs at 4.25 Å and all of the Ni–Ni pairs at 8.35 Å", "energy_meV_per_magnetic_atom": 108}]}, "structure": {"cell": {"a": 4.248, "c": 8.349}, "sites": [["Mg", "1a", 0, 0, 0], ["Mg", "1c", 0.5, 0.5, 0], ["Mg", "4i", 0, 0.5, 0.2523], ["Ni", "1b", 0, 0, 0.5], ["Cr", "1d", 0.5, 0.5, 0.5], ["O", "2e", 0, 0.5, 0.5], ["O", "2f", 0, 0.5, 0], ["O", "2g", 0, 0, 0.246], ["O", "2h", 0.5, 0.5, 0.2528]], "relaxed_in": "r²SCAN+U (U = 2.4 eV on Ni and 1 eV on Cr)", "starting_structure": "a calculated one from the Alexandria database"}, "ground_state": {"method": "r²SCAN+U", "program": "dft", "energy_above_hull_meV_per_atom": 117}, "notes_on_the_results": {"notes": ["By their coarse meshes of k-points, the list's energies can be several meV off.", "The polarisation is averaged over about 0.1 eV, and is negative since it favours the minority spin.", "The lowest calculated mixture of competing phases rests on the fitted energy of Ni, with which that metal's compounds are usually off by 0.1 eV for each of its atoms, and seldom by over 0.3. Alloys and other metal-rich compounds of Ni are left out in r²SCAN+U, and one of them might lower the mixture.", "The magnetic order is undecided, since the lowest states are too close to rank with confidence. One of them has opposed spins and no net moment, and the values are for another. The pairs that O bridges at over 140° are Cr–O–Cr at 4.23 Å (180°) and 4.26 Å (180°); and Ni–O–Ni at 4.23 Å (180°) and 4.26 Å (180°).", "This is the lowest state found from ten collinear starts. The list's distances and energies, per Ni or Cr atom, are from rougher runs with fewer k-points, on the structure relaxed from parallel spins. With the two compared states relaxed and with the full k-points, the best other state lies within 0.1 meV per Ni or Cr atom of it. The list leaves out further states, from +8.4 up.", "The electrons with a U may settle in several states, and this is the lowest that a search found in this cell. The orbitals with a U have less symmetry than the starting structure, and the atoms were free to follow.", "The ground state's Fermi level lies about 1.5 eV above a gap of about 0.4 eV, with 1 electron between them for every 16 atoms.", "The crystal comes out as a metal with its U, which suits insulators: a U favours moments, and an order of charges or orbitals that would open a gap can be missed."]}}